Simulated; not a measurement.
{"formula": "YScFe10", "space_group": "Pmmm", "property": "electric field gradients and quadrupole couplings", "method": {"name": "r²SCAN", "program": "dft", "known_error": "In our tests on 74 crystals, none a known magnet or with a U, 83 quadrupole couplings lay typically 10% from the measured ones, but small ones can be far off, and in four salts with nearly degenerate d orbitals Fe's Mössbauer splittings were mostly 1.6 to 3 times too large."}, "notes": ["The gradients are for atoms at rest. Vzz is the tensor's principal value of largest size. A coupling is the size of eQVzz/h, for the isotope's tabulated quadrupole moment Q (Stone, IAEA, INDC(NDS)-0833, 2021). A site's number counts its element's sites in the structure's order.", "The gradients are those of the magnetic state, whose order, uneven filling of the orbitals or slight distortion can give a site a gradient or an asymmetry that the structure's symmetry forbids. Where it makes a site's atoms differ, the largest is given. An NQR line leaves out the hyperfine field of that order, which would split it.", "The remaining notes are on the crystal's structure and ground state.", "r²SCAN puts the magnetic metals Cr, Fe and Co too low in energy beside many of their compounds, so one that has been made can seem unstable, most of all where that element is among its competing phases.", "r²SCAN can give a metal moments that are too large, or that the real one lacks, and can choose the wrong order."], "caution": "Some of these results are doubtful; see the notes after them.", "values": {"sites": {"Y": {"Vzz_1e21_V_per_m2": 7.33, "asymmetry": 0.04}, "Sc": {"Vzz_1e21_V_per_m2": 4.02, "asymmetry": 0.06, "Vzz_axis": "along a", "isotope": "45Sc", "quadrupole_coupling_size_MHz": 21.4, "highest_NQR_line_MHz": 4.58}, "Fe1": {"Vzz_1e21_V_per_m2": 7.22, "asymmetry": 0.74}, "Fe2": {"Vzz_1e21_V_per_m2": -8.83, "asymmetry": 0.46}, "Fe3": {"Vzz_1e21_V_per_m2": -6.4, "asymmetry": 0.18}, "Fe4": {"Vzz_1e21_V_per_m2": -6.19, "asymmetry": 0.35}, "Fe5": {"Vzz_1e21_V_per_m2": -6.84, "asymmetry": 1.0}}}, "structure": {"cell": {"a": 3.961, "b": 5.023, "c": 8.724}, "sites": [["Y", "1a", 0, 0, 0], ["Sc", "1g", 0, 0.5, 0.5], ["Fe", "1d", 0.5, 0, 0.5], ["Fe", "1f", 0.5, 0.5, 0], ["Fe", "2q", 0, 0, 0.3397], ["Fe", "2r", 0, 0.5, 0.1758], ["Fe", "4v", 0.5, 0.2516, 0.255]], "relaxed_in": "r²SCAN", "starting_structure": "a calculated one from the Alexandria database"}, "ground_state": {"method": "r²SCAN", "program": "dft", "energy_above_hull_meV_per_atom": 59, "magnetic_order": "ferrimagnetic"}, "notes_on_the_results": {"notes": ["At Y, Fe1, Fe2, Fe3, Fe4 and Fe5, a coarser mesh of k-points may change the gradient by up to a quarter, or by 0.04 × 10²¹ V/m² where it is small.", "Where the asymmetry is near 1, Vzz's sign and axis say little."]}, "run_times": {"this_property": ["r²SCAN single point with electric field gradients, 2 runs (12 atoms, spin-polarised): 50 s (504 k-points) and 83 s (1,080 k-points) on 16 vCPUs (AMD EPYC)."]}}